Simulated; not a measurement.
{"title": "Infrared bands before and after a step. SiH₄(g) → SiH₃* + H*, at the two atoms of one dimer (bare Ge and bare Ge) on otherwise H-covered Si(001)-2×1", "sort": "dissociative adsorption", "process": "epitaxy on Si from the vapour, or its doping, pretreatment or contamination", "equation": "SiH₄(g) → SiH₃* + H*", "surface": "H-covered Si(001)-2×1: rows of dimers, eight to a cell. Each dangling bond bears H, except at the reacting site. The site is the two atoms of one dimer (Ge and Ge), which are bare. What it costs to uncover a site isn't counted. In the equation, * marks a group on the surface.", "molecules": ["silane"], "series": [{"series": "dissociative adsorption, as the site's atoms change (reaction: SiH₄(g) → SiH₃* + H*; crystal: Si; face: (001)-2×1; cover of the other sites: H; site: the two atoms of one dimer)", "what_changes": "the site's atoms", "here": "at the two atoms of one dimer (bare Ge and bare Ge)"}, {"series": "dissociative adsorption, as the cover of the other sites changes (reaction: SiH₄(g) → SiH₃* + H*; crystal: Si; face: (001)-2×1; at the two atoms of one dimer (bare Ge and bare Ge))", "what_changes": "the cover of the other sites", "here": "H"}, {"series": "dissociative adsorption, as the reaction changes (crystal: Si; face: (001)-2×1; cover of the other sites: H; at the two atoms of one dimer (bare Ge and bare Ge))", "what_changes": "the reaction", "here": "SiH₄(g) → SiH₃* + H*"}, {"series": "dissociative adsorption, as the face changes (reaction: SiH₄(g) → SiH₃* + H*; crystal: Si; cover of the other sites: H; site's atoms: Ge and Ge)", "what_changes": "the face", "here": "(001)-2×1, at the two atoms of one dimer (bare Ge and bare Ge)"}], "method": {"structures": "The slab has 7 atomic layers, and was built at the bulk's r²SCAN+rVV10 lattice constants. Its lowest two layers are held, as is the underside's ending of H. The top's reconstruction and cover were chosen, and weren't tested against others. A learned potential (or in a few steps a rule) proposed the step's product, and r²SCAN+rVV10 in our DFT code relaxed it and the surface before the step. Lower forms may exist. The periodic cell is 15.37 by 15.37 Å at 90°, with about 10 Å of vacuum along z. For this record each method relaxed all but the 64 held atoms again, in that same cell, by our quasi-Newton optimiser on VASP's forces, to 0.015 eV/Å unless a doubt says otherwise.", "dft": "Plane-wave PAW DFT in VASP 6.6.1, with a cutoff of 520 eV, the single k-point (0.25, 0.25), Gaussian smearing of 0.02 eV, a dipole correction, and no spin unless a note says so. A value is r²SCAN+rVV10's unless it names another method.", "vibrations": "Each method's force constants are from central differences of its forces, at ±0.03 Å, or ±0.015 Å for an H on C, N, O, F or another H. Only the atoms whose positions are listed move: the added and the reacting groups, some other groups whose bond to H the step stretches, shortens or turns, and some of the atoms that hold them. The others are held in place, and atoms that a translation of the slab relates share their constants.", "bands": "A band gathers nearby modes with one assignment, and gives their summed intensity and their mean wavenumber, weighted by the intensities of r²SCAN+rVV10's modes. Another method's modes, and those with every moving H replaced by D, are matched by overlap, and left out where that is poor. Modes under 300 cm⁻¹ aren't given, nor the slab's own, nor most that are dark because like groups move out of phase. A band's coupling is the kinetic energy that the held neighbours would have as free masses, as a share of its own. It's stated from 4%, where the band is less sure, and the band is left out from 8%, or from 30% for a ligand's own motion. Some that are given still lie among the slab's own phonons, and would mix with them.", "assignments": "Our code makes the assignments, by each bond's share of the potential energy and the bends' kinetic energies. Shares are rough for bends, and for bonds in a ring or a bridge, so a name with a share under half is unsure too. “On” lists a group's bonded neighbours, and a dash says nothing of a bond's order. Symmetric and antisymmetric compare a bridge's bonds to like atoms, and otherwise the like bonds of the atom that is named first. A force constant is the Cartesian one between the bond's two atoms, along the bond, and not a valence one.", "intensities": "An intensity is the usual double-harmonic one, per mole of cells, for only the named directions of the field. The normal one is from the slope of the whole cell's dipole, so it includes the slab's screening, and is that for a field in the vacuum. That slope is found from the forces in fields of ±0.1 V/Å. The in-plane one sums both directions, from PBEsol's Born charges by perturbation theory, with no dipole correction. These are rough on so few k-points, and what their sum misses zero by is taken off the slab's own heavy atoms. ", "anharmonicity": "“With anharmonicity” is an estimate for stretches of H, which takes each bond as a Morse oscillator whose exponent is from DFT's forces at ±0.06 Å, with one exponent for all of a carbon's H. It's rough for hydrogen-bonded groups."}, "known_errors": ["Against 31 measured bands of groups on semiconductors, r²SCAN+rVV10's wavenumbers (with anharmonicity for stretches of H, and otherwise harmonic) are a median 0.6% off, or 12 cm⁻¹, with 12 too high. 30 are within 6%, and the worst is 7% off. Of 23 differences of 20 cm⁻¹ or more between like bands, 23 have the right sign, and their median error is 30%. That passed our marks, which were a median of 2.5%, nine in ten within 6%, four signs in five, and differences to 50%.", "Intensities weren't checked on surfaces. In 21 measured bands of 8 small gases, r²SCAN+rVV10's are a median 18% off, and lie between 0.7 and 1.6 times the measured ones, which are themselves unsure by 10 to 20%.", "On 10 structures, letting one more shell of atoms move moved the bands above 1200 cm⁻¹ by a median of under 0.1% (at most 0.9%), and moved or split the lower ones by a median 0.7% (at most 7.4%). The former's intensities of over 10 km/mol changed by a median of under 1% (at most 87%).", "On 10 structures, a cutoff of 800 eV with finer grids (or on a metal a finer k-mesh and semicore shells) moved the bands above 1200 cm⁻¹ by a median 0.4% (at most 0.9%), and moved or split the lower ones by a median 0.2% (at most 2.1%). The former's intensities of over 10 km/mol changed by a median 3% (at most 25%).", "Wavenumbers are unscaled, and are for this one structure at rest, with its periodic images moving in phase. Overtones, Fermi resonances, line widths, temperature, other conformers and sites, and coupling to groups that are held are all left out."], "after_the_step": {"moving_atoms": "Ge₂SiH₄", "modes_given": "12 of 21", "bands": [{"assignment": "antisymmetric Si–H stretch of SiH₃ on Ge", "at": "Si159", "modes": 2, "harmonic_per_cm": {"r²SCAN+rVV10": 2218, "rev-vdW-DF2": 2149, "PBEsol": 2152}, "with_anharmonicity_per_cm": 2141, "harmonic_with_D_per_cm": 1603, "bond_Å": {"r²SCAN+rVV10": 1.484, "rev-vdW-DF2": 1.496, "PBEsol": 1.499}, "force_constant_eV_per_Å2": 16.7}, {"assignment": "symmetric Si–H stretch of SiH₃ on Ge", "at": "Si159", "modes": 1, "harmonic_per_cm": {"r²SCAN+rVV10": 2203, "rev-vdW-DF2": 2130, "PBEsol": 2130}, "with_anharmonicity_per_cm": 2125, "harmonic_with_D_per_cm": 1566, "bond_Å": {"r²SCAN+rVV10": 1.484, "rev-vdW-DF2": 1.496, "PBEsol": 1.499}, "force_constant_eV_per_Å2": 16.7}, {"assignment": "Ge–H stretch of GeH on Ge and two Si", "at": "Ge11", "modes": 1, "harmonic_per_cm": {"r²SCAN+rVV10": 2059, "rev-vdW-DF2": 1974, "PBEsol": 2007}, "with_anharmonicity_per_cm": 1979, "harmonic_with_D_per_cm": 1466, "normal_intensity_km_per_mol": {"r²SCAN+rVV10": 23, "rev-vdW-DF2": 22, "PBEsol": 18}, "in_plane_intensity_km_per_mol": {"PBEsol": 33}, "bond_Å": {"r²SCAN+rVV10": 1.541, "rev-vdW-DF2": 1.555, "PBEsol": 1.547}, "force_constant_eV_per_Å2": 15.0}, {"assignment": "antisymmetric deformation of SiH₃ on Ge", "at": "Si159", "modes": 2, "harmonic_per_cm": {"r²SCAN+rVV10": 938, "rev-vdW-DF2": 906, "PBEsol": 888}, "harmonic_with_D_per_cm": 672, "normal_intensity_km_per_mol": {"r²SCAN+rVV10": 2.0, "rev-vdW-DF2": 2.3, "PBEsol": 1.5}}, {"assignment": "umbrella of SiH₃ on Ge", "at": "Si159", "modes": 1, "harmonic_per_cm": {"r²SCAN+rVV10": 853, "rev-vdW-DF2": 824, "PBEsol": 801}, "harmonic_with_D_per_cm": 633}, {"assignment": "bend of GeH on Ge and two Si", "at": "Ge11", "modes": 2, "harmonic_per_cm": {"r²SCAN+rVV10": 569, "rev-vdW-DF2": 540, "PBEsol": 541}, "range_per_cm": [557, 575], "harmonic_with_D_per_cm": 406, "normal_intensity_km_per_mol": {"r²SCAN+rVV10": 0.5, "rev-vdW-DF2": 0.5, "PBEsol": 0.4}}, {"assignment": "rock of SiH₃ on Ge", "at": "Si159", "modes": 2, "harmonic_per_cm": {"r²SCAN+rVV10": 507, "rev-vdW-DF2": 487, "PBEsol": 478}, "harmonic_with_D_per_cm": 379, "normal_intensity_km_per_mol": {"r²SCAN+rVV10": 0.8, "rev-vdW-DF2": 1.0, "PBEsol": 0.8}}, {"assignment": "Ge–Si stretch of SiH₃ on Ge", "at": "Si159", "modes": 1, "harmonic_per_cm": {"r²SCAN+rVV10": 353, "rev-vdW-DF2": 337, "PBEsol": 342}, "harmonic_with_D_per_cm": 339, "normal_intensity_km_per_mol": {"r²SCAN+rVV10": 0.0, "rev-vdW-DF2": 0.0, "PBEsol": 0.1}, "in_plane_intensity_km_per_mol": {"PBEsol": 0.0}, "bond_Å": {"r²SCAN+rVV10": 2.37, "rev-vdW-DF2": 2.386, "PBEsol": 2.374}, "force_constant_eV_per_Å2": 8.7}], "agreement": "rev-vdW-DF2's wavenumbers lie a mean 3.9% below r²SCAN+rVV10's, and it agrees on the order of 5 of 5 pairs of bands 20 to 200 cm⁻¹ apart. PBEsol's wavenumbers lie a mean 4.2% below r²SCAN+rVV10's, and it agrees on the order of 5 of 5 pairs of bands 20 to 200 cm⁻¹ apart."}, "difference_spectrum": {"about": "r²SCAN+rVV10's harmonic spectrum of the moving groups alone, after the step less before, for a field along the normal, with Gaussian lines 20 cm⁻¹ wide at half height. These are its largest peaks above 1000 cm⁻¹ that come from the bands given, each as the km/mol of one line of the same height. A band that only shifts makes a loss beside a gain, though one of the two can be too low or too weak to be listed. Gases aren't included. Nor are any groups that were held, whose intensities can change by as much or more, as an adsorbate screens or turns them.", "peaks": [{"per_cm": 2203, "mostly": "symmetric Si–H stretch of SiH₃ on Ge"}, {"per_cm": 2059, "mostly": "Ge–H stretch of GeH on Ge and two Si"}]}, "notes": ["No bands were calculated before the step, where the reacting site has only bare atoms."], "run_times": ["r²SCAN+rVV10 relaxation in VASP, after a rough warm-up in PBEsol (163 atoms): 1,540 s on 32 vCPUs (Intel Xeon).", "r²SCAN+rVV10 force constants and dipole derivatives by finite differences in VASP, after a rough warm-up in PBEsol, 2 runs (163 atoms): 13,071 to 15,630 s each on 32 vCPUs (AMD EPYC, Intel Xeon).", "r²SCAN+rVV10 forces in two fields along the normal in VASP, after a rough warm-up in PBEsol (163 atoms): 1,270 s on 32 vCPUs (AMD EPYC).", "rev-vdW-DF2 relaxation in VASP, after a rough warm-up in PBEsol (163 atoms): 1,113 s on 16 vCPUs (Intel Xeon).", "rev-vdW-DF2 force constants and dipole derivatives by finite differences in VASP, after a rough warm-up in PBEsol (163 atoms): 16,888 s on 16 vCPUs (AMD EPYC).", "rev-vdW-DF2 forces in two fields along the normal in VASP, after a rough warm-up in PBEsol (163 atoms): 1,332 s on 16 vCPUs (AMD EPYC).", "PBEsol relaxation in VASP, after a rough warm-up in PBEsol (163 atoms): 748 s on 16 vCPUs (AMD EPYC).", "PBEsol force constants and dipole derivatives by finite differences in VASP, after a rough warm-up in PBEsol (163 atoms): 9,942 s on 16 vCPUs (AMD EPYC).", "PBEsol Born charges by perturbation theory in VASP, after a rough warm-up in PBEsol (163 atoms): 3,429 s on 16 vCPUs (AMD EPYC).", "PBEsol forces in two fields along the normal in VASP, after a rough warm-up in PBEsol (163 atoms): 695 s on 16 vCPUs (AMD EPYC)."]}